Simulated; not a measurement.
{"formula": "LaCuOSe", "space_group": "P4/nmm", "property": "the gap in a hybrid whose exact exchange follows the crystal's screening at every distance", "method": {"name": "a range-separated dielectric-dependent hybrid, starting from the crystal as relaxed in r²SCAN", "program": "dft", "run_in": "DD-RSH-CAM with spin–orbit coupling", "in_general": "DD-RSH-CAM (Chen et al., 2018, Phys. Rev. Materials 2, 073803) has full exact exchange at short range, and at long range a share 1/ε∞, by r²SCAN. Elements beyond Ni bring spin–orbit coupling, except beside some lanthanides. Zero-point motion is omitted. On 37 semiconductors without O or Cu, at measured cells, its mean error was 0.16 eV, and plain HSE06's 0.22. Many oxides' gaps are 0.5 to 1 eV too wide. The DFT code gives the permittivity, the screening and the levels. Our own scripts fit the range, and find the band edges, taking levels between the k-mesh's points from a like hybrid of shorter range.", "caveats": ["In our tests DD-RSH-CAM gives Cu₂O its measured gap, but makes those of CuCl, CuBr and CuI 0.5 to 0.8 eV too wide."]}, "notes": ["The DFT code calculated the crystal as relaxed in r²SCAN, with no atom moved, and made its orbitals self-consistent in the dielectric-dependent hybrid DD-RSH-CAM. Here its share of exact exchange falls from 100% at short range to 14.0% at long range, and the rest is PBE's. The share is half way down when two electrons are 0.35 Å apart.", "In our tests DD-RSH-CAM gives Cu₂O its measured gap, but makes those of CuCl, CuBr and CuI 0.5 to 0.8 eV too wide."], "structure": {"origin_choice": 2, "cell": {"a": 4.057, "c": 8.815}, "sites": [["La", "2c", 0.25, 0.25, 0.3596], ["Cu", "2a", 0.75, 0.25, 0], ["O", "2b", 0.75, 0.25, 0.5], ["Se", "2c", 0.25, 0.25, 0.8331]], "relaxed_in": "r²SCAN", "starting_structure": "a measured one from the Crystallography Open Database"}, "values": {"band_gap_by_DD-RSH-CAM_in_eV": 3.19, "excess_of_the_least_direct_gap_over_the_band_gap_by_DD-RSH-CAM_in_eV": 0, "electronic_permittivity_by_r²SCAN": 7.14, "inverse_range_of_the_screening_in_Å⁻¹": 1.35}, "notes_on_the_results": {"notes": ["The share at long range is the inverse of the electronic permittivity, which by perturbation theory in r²SCAN is 7.14, the mean of the principal values 6.42, 7.50 and 7.50.", "The inverse range, μ = 1.35 Å⁻¹, is fitted to the screening, as calculated at 600 wavevectors in the random-phase approximation on r²SCAN's bands.", "Band gap in DD-RSH-CAM, with spin–orbit coupling: 3.19 eV, direct, at Γ. Without the coupling the band gap is 3.29 eV."]}, "run_times": {"this_calculation": ["r²SCAN DFPT permittivity and Born charges with their ground state (8 atoms, 100 k-points, further k-points of its own for the field's response): 57 s on 4 vCPUs (AMD EPYC).", "RPA@r²SCAN dielectric matrix at one q-point with its ground state (8 atoms, 4 k-points, 1,302 empty bands, 150 eV screening cutoff): 12 s on 16 vCPUs (AMD EPYC).", "DD-RSH-CAM single point (8 atoms, 64 k-points): 15 s on 16 vCPUs (AMD EPYC).", "DD-RSH-CAM's screened stand-in single point with band energies (8 atoms, 64 k-points, bands at 2 k-points): 26 s on 16 vCPUs (AMD EPYC).", "r²SCAN+SOC single point with band energies (8 atoms, 75 k-points, with a search for the band edges over many further k-points): 7 s on 16 vCPUs (AMD EPYC).", "DD-RSH-CAM+SOC single point (8 atoms, 64 k-points): 2.4 min on 16 vCPUs (AMD EPYC).", "Together these used 59 vCPU-minutes."]}}